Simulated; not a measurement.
{"formula": "MnPSe3", "space_group": "R-3", "property": "relaxed structure and ground state", "method": {"name": "BLYP", "program": "dft", "in_general": "The crystal is relaxed with density functional theory in a plane-wave PAW code, using BLYP, a GGA functional, with spin. DFT starts from a learned potential's guess (PET-MAD or PET-OMat) where that lies near the starting structure, and from the starting structure too where the guess goes far. A few collinear magnetic orders are tried wherever a moment survives, and the relaxation keeps the starting symmetry unless such an order lowers it. All this is at 0 K, for perfectly ordered crystals, without zero-point energy, spin–orbit coupling, a Hubbard U or long-range dispersion forces."}, "caution": "Some of these results are doubtful; see the notes after them.", "structure": {"cell": {"a": 6.558, "c": 39.28}, "sites": [["Mn", "6c", 0, 0, 0.1667], ["P", "6c", 0, 0, 0.4711], ["Se", "18f", 0.0019, 0.3352, 0.2102]], "relaxed_in": "BLYP", "starting_structure": "a calculated one from the Materials Project", "before_relaxation": {"space_group": "R-3", "cell": {"a": 6.4, "c": 20.716}, "sites": [["Mn", "6c", 0, 0, 0.1676], ["P", "6c", 0, 0, 0.4464], ["Se", "18f", 0.0017, 0.3378, 0.2488]]}}, "values": {"volume_Å3_per_atom": 48.76, "density_g_per_cm3": 2.2, "formation_energy_eV_per_atom": -0.267, "band_gap_eV": 1.06, "least_direct_gap_eV": 1.18, "magnetic_order": "antiferromagnetic", "net_spin_moment_μB_per_formula_unit": 0.0, "largest_atomic_spin_moment_μB": 4.26}, "notes_on_the_results": {"notes": ["Relaxed MnPSe₃: space group R-3, 10 atoms in the primitive cell, 48.76 Å³ per atom, 2.20 g/cm³", "Neighbours: Mn has 6 Se at 2.78 Å [MnSe₆ octahedron, angles 86 to 94°]. P has 3 Se at 2.25 Å and 1 P at 2.27 Å. Se has 1 P at 2.25 Å and 2 Mn at 2.78 Å. The shortest Mn–Mn distance is 3.79 Å.", "The strongest bonds, judged by their lengths, form layers.", "DFT ends in this structure from a learned potential's guess, which lay near the starting structure.", "Formation energy: −0.267 eV per atom, from α-Mn (space group I-43m, taken as ferrimagnetic, unlike the real metal), black P (space group Cmce; measured enthalpies usually start from red P or else from white P, which lies higher) and trigonal Se (space group P3_121).", "Magnetism: antiferromagnetic, with no net moment. Spins are opposed in all of the Mn–Mn pairs at 3.79 Å. The spins form alternating (101) layers, 1.9 to 3.7 Å apart. The moments within atomic spheres, whose radii are about 0.4 of each atom's shortest bond and so grow with it, are Mn ±4.26 μB.", "This is the lowest state found from 19 collinear starts. On one structure close to the final one, rougher runs with fewer k-points give the states these energies in meV per Mn, by the share of Mn–Mn pairs that are opposed: all at 3.79 Å and none at 13.09 Å, −76; this order (all at 3.79 Å and all at 13.09 Å), −75; 1/3 at 3.79 Å and none at 13.09 Å, −51; 2/3 at 3.79 Å and all at 13.09 Å, −40; parallel, 0. With each relaxed and with the full k-points, this state lies 73 meV per Mn below parallel spins. The list leaves out further states, from 0.0 up. In the list, the state at 0 is a metal.", "Band gap (BLYP): 1.06 eV, indirect, from a point near k = (0.25, −0.13, 0.5) to a point near k = (0.33, 0.33, 0.5). The least direct gap is 1.18 eV, at a point near k = (0.33, 0.33, 0.5). Here k is in the reciprocal axes of the conventional cell."], "on_the_method": {"caveats": ["Its layers, chains or molecules are all but unbound in this functional, so its volume probably depends on where the relaxation stopped."]}}, "run_times": {"this_calculation": ["BLYP single point, 13 runs (spin-polarised): from 6 s (10 atoms, 50 k-points) to 19 s (10 atoms, 128 k-points, cell with vacuum) on 4 vCPUs (AMD EPYC), summing to 2.4 min.", "BLYP single point, 11 runs (20 atoms, spin-polarised, light settings): from 6 s (16 k-points, cell with vacuum) to 26 s (64 k-points) on 16 vCPUs, summing to 2.1 min.", "BLYP relaxation, 5 runs (spin-polarised): from 7 s (10 atoms, 49 k-points, cell with vacuum, 2 steps) to 1.9 min (10 atoms, 196 k-points, 28 steps) on 16 vCPUs (AMD EPYC), summing to 2.5 min.", "BLYP relaxation (10 atoms, 25 k-points, spin-polarised, cell with vacuum, 15 steps): 66 s on 4 vCPUs (AMD EPYC).", "BLYP single point with band energies, 3 runs (10 atoms, 98 k-points, spin-polarised, cell with vacuum): from 12 s (bands at 26 k-points) to 25 s (bands at 48 k-points) on 16 vCPUs, summing to 53 s.", "Together these used 1.7 vCPU-hours."]}}